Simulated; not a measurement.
{"formula": "K2ThNpO6", "space_group": "Fm-3m", "property": "magnetic ground state among collinear orders", "method": {"name": "r²SCAN", "program": "dft", "known_error": "On compounds of Ce, Yb and the actinides in our tests, it told rightly whether a magnet has a net moment or is an antiferromagnet in 29 of 41, and gave moments to 30 of 43 that have no magnetic order."}, "notes": ["The moments are spins alone, and a site's is that within a sphere whose radius is about 0.4 of its atom's shortest bond.", "The values with spin–orbit coupling rest on a further run, with no atom moved and the spins started along c. All the others leave it out. A small change in an actinide's spin doesn't show that the coupling matters little.", "A partly filled 5f shell has several states in r²SCAN, and a calculation can end in one that is up to 0.1 eV per atom above the lowest, with another gap and another ranking of the magnetic orders.", "The moments on neptunium are the spins alone, without the orbital moment, which opposes the spin and is usually as large or larger. The real moments on neptunium, and their order, may be quite different, or they may vanish.", "r²SCAN puts the filled 5f levels of neptunium too high and the empty ones too low, so the real gap may be much wider than r²SCAN's, as it was by 1.5 to 2 eV in our tests of three dioxides.", "With spin–orbit coupling a gap in r²SCAN is usually too narrow, so it needn't be nearer the real one than the gap without."], "caution": "Some of these results are doubtful; see the notes after them.", "values": {"magnetic_order": "antiferromagnetic", "kind_of_order_is_decided_in_this_method": true, "net_moment_μB_per_formula_unit": 0.0, "site_moments_μB": {"Np": [1.03, -1.03], "O": [0.04, -0.04]}, "with_spin_orbit": {"sizes_of_spin_moments_μB": {"Np": 0.96}}, "without_it_on_the_same_k_points": {"sizes_of_spin_moments_μB": {"Np": 1.03}}, "list_of_orders": [{"order": "the ground state's order (spins opposed in half of the Np–Np pairs at 6.17 Å)", "energy_meV_per_magnetic_atom": -1.9}, {"order": "parallel spins", "energy_meV_per_magnetic_atom": 0}, {"order": "spins opposed in 2/3 of the Np–Np pairs at 6.17 Å", "energy_meV_per_magnetic_atom": 0.1}, {"order": "no moments", "energy_meV_per_magnetic_atom": 664}]}, "structure": {"cell": {"a": 8.729}, "sites": [["K", "8c", 0.25, 0.25, 0.25], ["Th", "4a", 0, 0, 0], ["Np", "4b", 0.5, 0.5, 0.5], ["O", "24e", 0.2629, 0, 0]], "relaxed_in": "r²SCAN", "starting_structure": "a calculated one from the Alexandria database"}, "ground_state": {"method": "r²SCAN", "program": "dft", "energy_above_hull_meV_per_atom": 69}, "notes_on_the_results": {"notes": ["By their coarse meshes of k-points, the list's energies can be several meV off.", "Spins are opposed in half of the Np–Np pairs at 6.17 Å and in all at 8.73 Å. The spins form alternating (111) layers, 5.0 Å apart. With its spins parallel, the net moment is 1.00 μB per formula unit, which counts the spin outside the spheres too.", "This is the lowest state found from four collinear starts. The list's distances and energies, per Np, are from rougher runs with fewer k-points, on the structure relaxed from parallel spins. With the full k-points, and relaxed only where that promised a gain, this state lies 1.9 meV per Np below parallel spins. Relaxing this order promised next to no gain, so its structure is the one to which the parallel start relaxed. In the list, the state at +664 is a metal."]}}